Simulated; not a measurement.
{"formula": "TaRhPd6", "space_group": "I4/mmm", "property": "orbital make-up of the electronic states", "method": {"name": "r²SCAN, with Löwdin's projections of the states", "program": "our DFT code", "known_error": "In our tests on 61 crystals, our DFT code and VASP agreed within 0.05 eV on a centre and 1 point on a share nine times in ten, but another choice of orbitals often changes a share by 10 to 60% of itself, and typically moves a centre by 0.1 eV, or by 0.3 for an early metal's d and 0.7 for a metal's p."}, "notes": ["Our DFT code projects the states on free atoms' orbitals, made orthogonal by Löwdin's method, and our own script averages over energy, so counts and shares are approximate.", "A shell's centre is the mean energy of the middle 80% of its filled states, over all its element's atoms, and its marks are the means around their 10% and 90% points. Its count includes its share of the bonds, so a formally empty shell has one too.", "Energies are from the Fermi level, and states are counted down to −12 eV, or −17 for Ta 5d. A shell may have gaps between its marks, so its centre is a mean and needn't be a level. Weight in a distant band can pull a mark far out, and the centre too.", "Densities of states are of both spins, and are converged to about 5%, except beside narrow peaks and in dips. Those at the Fermi level are averaged over about 0.1 eV, so beside a steep edge they take in its tail.", "The rest of the states lies in shells that aren't named, such as most elements' outer s, or in no orbital, as between the atoms. Most metals' empty p shells aren't projected on, so their neighbours' counts and shares take in part of that weight.", "These states are calculated without spin–orbit coupling, which would split Ta 5d."], "values": {"filled_shells": {"Ta 5d": {"electrons_per_atom": 3.6, "centre_eV": -3.56, "lower_mark_eV": -5.5, "upper_mark_eV": -1.1}, "Rh 4d": {"electrons_per_atom": 8.3, "centre_eV": -2.87, "lower_mark_eV": -5.3, "upper_mark_eV": -0.8}, "Pd 4d": {"electrons_per_atom": 9.3, "centre_eV": -2.93, "lower_mark_eV": -5.0, "upper_mark_eV": -0.8}}, "states_at_the_fermi_level_per_eV_per_atom": 0.72, "mean_states_per_eV_per_atom_in_ranges_from_the_fermi_level": {"−1.5 to 0 eV": 1.26, "−0.3 to 0 eV": 0.72, "0 to 0.3 eV": 0.58, "0 to 1.5 eV": 0.55}, "shares_at_the_fermi_level_percent": {"Pd 4d": 63, "Rh 4d": 25, "Ta 5d": 4, "the rest": 9}, "states_at_the_fermi_level_per_eV_per_atom_of_its_element": {"Ta 5d": 0.2, "Rh 4d": 1.43, "Pd 4d": 0.61}}, "structure": {"cell": {"a": 3.909, "c": 15.65}, "sites": [["Ta", "2a", 0, 0, 0], ["Rh", "2b", 0, 0, 0.5], ["Pd", "4e", 0, 0, 0.252], ["Pd", "8g", 0, 0.5, 0.121]], "relaxed_in": "r²SCAN", "starting_structure": "a calculated one from the Alexandria database"}, "ground_state": {"method": "r²SCAN", "program": "our DFT code", "energy_above_hull_meV_per_atom": 30, "magnetic_order": "none"}, "notes_on_the_results": {"notes": ["Within 1.5 eV of the Fermi level the density of states, per eV and atom and averaged over about 0.1 eV, is highest (1.55) at −1.15 eV. Within 1.5 eV of the Fermi level it is lowest (0.32) at +0.35 eV."]}, "run_times": {"this_property": ["Our DFT code, r²SCAN single point with density of states (8 atoms, 9×9×9 k-mesh, 17×17×17 k-mesh for the density of states): 18 s on 16 vCPUs (AMD EPYC)."]}}